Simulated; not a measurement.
{"series": "The I2 stacking fault on (0 0 0 1) in wurtzite AlN with a guest on a twelfth of the sites of Al", "what_changes": "the guest", "about": "These values are gathered from the members' own records, and the series may have further members that aren't given here. A pair of members is compared in the methods that have both. The methods disagree on it if two put it in opposite orders, each by more than any stated margin, and it's otherwise too close to tell if one is within that margin. Signs are counted likewise. A percentage is null where the mean size is within the margin. Agreement between methods doesn't show that they're right.", "quantities": [{"quantity": "the fault's energy, in mJ/m²", "methods_and_checks": ["r²SCAN relaxed a member in the DFT code, with plane waves and PAW, and any other functional is a single point on that structure, scaled to its own volume but for HSE06 and TASK. The changes from the pure host missed their check against six measured alloys, of Cu, Ag, Ni and Ge. All fell, as measured, but five fell too far, and the median error was 91% (19 mJ/m²). In Cu that can take the energy below zero, where the measured ones stay positive. The one semiconductor was GeSi, whose measured change is within its own error. Real alloys needn't be random."], "members": [{"member": "none", "r2SCAN": 206.0, "HSE06": 226.0, "PBEsol": 190.0}, {"member": "B", "note": "Its 3 quasirandom cells span 18.7 mJ/m².", "r2SCAN": 199.0, "HSE06": 220.0, "PBEsol": 187.0}, {"member": "Sc", "note": "Its 3 quasirandom cells span 9.1 mJ/m².", "r2SCAN": 271.0, "HSE06": 294.0, "PBEsol": 256.0}, {"member": "Y", "note": "Its 3 quasirandom cells span 29.1 mJ/m².", "r2SCAN": 278.0, "HSE06": 301.0, "PBEsol": 263.0}], "agreement": {"margin": 3.0, "all methods": {"on_each_member's_sign": {"agree": 4, "disagree": 0}, "on_each_pair's_order": {"agree": 5, "disagree": 0, "too_close_to_tell": 1}}, "HSE06 against r2SCAN": {"on_each_member's_sign": {"agree": 4, "disagree": 0}, "on_each_pair's_order": {"agree": 6, "disagree": 0}, "mean_difference": 21.8, "mean_absolute_difference_as_percent_of_the_mean_size": 9.1, "mean_absolute_difference_in_changes_between_members_as_percent_of_their_mean_size": 3.6}, "PBEsol against r2SCAN": {"on_each_member's_sign": {"agree": 4, "disagree": 0}, "on_each_pair's_order": {"agree": 5, "disagree": 0, "too_close_to_tell": 1}, "mean_difference": -14.5, "mean_absolute_difference_as_percent_of_the_mean_size": 6.1, "mean_absolute_difference_in_changes_between_members_as_percent_of_their_mean_size": 4.0}}}]}